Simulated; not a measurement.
{"material": "amorphous SiO₂/largely crystalline HfO₂ with an oxide layer of 75% V and 25% Lu", "family": "dipole layers between amorphous silica and largely crystalline hafnia", "design": {"dopant": "Lu", "codopant": "V", "share": 75}, "added_cations_1e14_per_cm2": {"Lu": 1.81, "V": 5.44}, "method": "Learned potentials made this structure. NEP89 quenched the two films, and PET-MAD relaxed them, and then, with every mass set to 25 u, melted the middle of the stack at 5000 K, held it at 3200 K for 4.5 ps, cooled it to 1400 K in 9 ps and then to 100 K, and relaxed it. r²SCAN at 500 eV (PAW, Γ point, dipole correction) then relaxed it for up to 12 steps, towards 0.12 eV/Å. Atoms tagged 0 stayed where the potentials put them, and those tagged 2 moved as one body. The undoped stacks' and crystalline oxides' values were calculated beforehand in the DFT code, with the same PAW files. A threshold shift is the vacuum step of a blank, which is the same stack with a layer of HfO₂, less this stack's.", "check_against_measurements": "This method missed its check: for six elements, differences between mean shifts were 0.32 V off, where 0.25 was allowed and predicting no change gives 0.44. That supports a large change's direction, and not its size. The other quantities are unchecked. No measured shift was compared for Lu. No measured shift was compared for V.", "limits": "There is no silicon channel, gate metal or fixed charge, and the layer was put at the interface by hand. The potentials have no explicit long-range electrostatics. PET-MAD's energies favour large dipoles more than r²SCAN's do, so it probably exaggerates differences between layers. The slab's free faces can set its gap. The melt's height is fixed by an assumed volume for each oxide, which the added thickness mostly repeats.", "note": "This is one small glass. Its step scatters from glass to glass by 0.6 to 1.2 V, depending on the layer, so only the mean of many is a prediction. A state's shares are as the DFT code divides it among the atoms, and another division would give other shares.", "zero_of_the_shifts": "The blank only adds HfO₂ to HfO₂, which should shift nothing, yet its vacuum step lies 0.26 ± 0.05 V from that of the stack with no layer, for an unknown cause. So the zero of these shifts is unsure by about that much, and those from the blank were mostly more negative than the measured ones. This layer's mean shift is negative from the blank and positive from the stack with no layer, so the calculation doesn't show which way it moves a threshold.", "threshold_shift_of_all_cells_V": {"mean": -0.112, "standard_error": 0.066, "cells": 127, "mean_from_the_stack_with_no_layer": 0.15}, "r2SCAN": {"vacuum_step_hafnia_less_silica_eV": -0.227, "slab_gap_eV": 1.573, "highest_filled_state_shares": {"O": 0.96, "Si": 0.0, "Hf": 0.04, "V": 0.0, "Lu": 0.0}, "lowest_empty_state_shares": {"O": 0.29, "Si": 0.02, "Hf": 0.0, "V": 0.68, "Lu": 0.0}, "threshold_shift_V": -1.062, "largest_force_left_eV_per_angstrom": 0.092, "dopants": {"Lu": {"effective_coordination_number": 5.26, "oxygen_bond_angstrom": 2.198, "share_of_its_oxygens_on_Si": 0.5, "share_of_its_oxygens_on_Hf": 0.3}, "V": {"effective_coordination_number": 3.99, "oxygen_bond_angstrom": 1.716, "share_of_its_oxygens_on_Si": 0.25, "share_of_its_oxygens_on_Hf": 0.62}}, "Si_O_Si_bridges": 41, "oxygens_on_one_Si": 14, "O_O_bonds": 0}, "structure_from_the_learned_potentials": {"cell_angstrom": [10.5, 10.5, 30.0], "elements": "O O O Si O Si Si Si Si O O O Si O O Si O O Si O Si O O Si O Si O Si O Si O O O O O Si O O Si O Si O O O O O O Si O O O O O O O Si O Si Si Si Si O Si O O O O O Si O O O O Hf O Hf Hf O O O O O O O O O Hf Hf O O O Hf O Hf O O O O Hf O Hf O O O Hf O Hf Hf O O O O Hf Hf Hf O Hf Hf O Hf O O O Hf Hf Hf O O O Hf O Hf O O O O O O O O Hf O O O O O V O V O O V O O V V Lu O O O O O O O O Lu O O O V", "tags": "10100111100101111100001100001000111111010101001000010001111010110101010022122122122221112121112222212211211121221221111211112212122111212111122211111111111111111111111111", "positions_angstrom": [[2.483, 5.173, 10.495], [8.64, 5.703, 7.667], [2.274, 9.798, 9.14], [5.654, 4.928, 6.858], [6.681, 10.021, 8.967], [6.18, 1.03, 9.236], [9.554, 4.472, 10.911], [2.513, 7.255, 17.629], [1.488, 4.725, 9.357], [6.353, 4.644, 8.304], [8.553, 8.902, 7.549], [0.943, 2.08, 12.57], [1.719, 0.686, 8.648], [9.065, 1.234, 12.252], [7.18, 7.312, 12.686], [9.931, 2.396, 12.998], [4.929, 1.087, 10.234], [2.039, 10.237, 11.902], [2.967, 1.622, 6.079], [2.766, 3.223, 5.768], [8.082, 9.222, 9.046], [2.188, 3.916, 8.137], [7.849, 7.964, 10.088], [1.945, 1.35, 11.575], [8.873, 7.211, 5.52], [7.969, 4.474, 8.514], [9.904, 9.843, 5.508], [2.728, 4.519, 6.722], [2.843, 9.906, 14.998], [0.227, 0.651, 6.049], [0.451, 7.987, 6.89], [4.494, 1.259, 5.586], [5.264, 5.813, 11.736], [9.088, 10.227, 9.901], [8.186, 4.45, 10.084], [2.524, 8.307, 9.532], [1.5, 1.524, 10.016], [9.395, 8.56, 12.18], [8.563, 2.838, 6.126], [3.364, 2.022, 11.948], [8.208, 5.837, 6.097], [7.403, 1.658, 10.147], [2.876, 1.287, 7.673], [5.915, 2.048, 12.655], [8.455, 3.114, 7.74], [5.592, 3.574, 5.992], [4.46, 2.178, 19.72], [9.53, 8.482, 6.336], [0.432, 0.506, 7.665], [6.58, 5.996, 6.049], [1.726, 0.815, 5.387], [1.252, 7.834, 10.494], [4.114, 5.325, 6.983], [0.811, 6.047, 8.676], [7.326, 1.817, 5.711], [7.811, 8.39, 11.682], [4.597, 10.222, 12.425], [4.792, 1.251, 11.851], [3.344, 9.27, 12.13], [1.43, 6.865, 7.424], [8.247, 0.586, 11.048], [1.761, 5.754, 6.273], [6.172, 6.062, 13.006], [0.232, 3.9, 9.986], [8.563, 4.352, 5.441], [2.996, 8.123, 13.178], [5.712, 1.647, 7.825], [3.667, 8.313, 10.722], [5.797, 2.002, 6.254], [7.262, 2.59, 15.638], [2.737, 7.598, 8.054], [9.898, 2.016, 5.745], [8.259, 3.047, 22.8], [9.733, 10.046, 24.184], [9.602, 4.282, 17.798], [9.734, 3.046, 24.184], [1.895, 8.296, 23.081], [9.591, 0.986, 20.119], [0.528, 4.794, 24.552], [3.008, 6.546, 22.796], [9.706, 8.893, 19.708], [5.729, 6.548, 22.603], [8.587, 1.297, 24.613], [3.336, 4.796, 24.611], [8.257, 6.549, 22.8], [9.78, 6.062, 11.185], [6.095, 2.983, 20.42], [5.906, 3.046, 14.394], [0.528, 8.296, 24.555], [9.852, 2.579, 14.569], [5.728, 10.046, 22.603], [0.772, 10.159, 20.451], [7.208, 8.345, 20.99], [0.779, 6.329, 20.462], [0.482, 3.045, 22.596], [5.777, 1.295, 24.559], [3.011, 3.046, 22.796], [8.588, 8.298, 24.613], [4.482, 3.045, 24.186], [9.081, 6.947, 17.866], [7.146, 1.297, 23.088], [3.335, 1.297, 24.61], [7.001, 4.999, 20.855], [5.052, 9.953, 16.6], [7.147, 4.797, 23.086], [3.951, 7.983, 18.077], [7.827, 9.973, 20.126], [9.892, 2.888, 19.259], [0.479, 10.045, 22.597], [7.883, 9.553, 17.983], [0.48, 6.546, 22.598], [8.589, 4.798, 24.612], [6.205, 8.513, 17.49], [7.144, 8.297, 23.09], [1.898, 4.794, 23.081], [1.859, 1.353, 21.03], [5.456, 6.319, 20.559], [8.897, 3.611, 16.027], [7.658, 3.288, 19.125], [4.479, 10.045, 24.187], [1.416, 8.25, 20.959], [6.999, 1.222, 20.928], [9.716, 5.114, 20.111], [9.837, 8.842, 17.626], [1.896, 1.296, 23.08], [9.733, 6.546, 24.184], [7.068, 7.632, 15.929], [5.777, 4.795, 24.557], [9.722, 7.93, 15.705], [4.48, 6.544, 24.187], [5.732, 3.045, 22.602], [8.073, 5.33, 18.876], [0.626, 10.457, 18.309], [5.681, 9.72, 19.262], [3.335, 8.296, 24.609], [2.465, 1.315, 16.778], [0.528, 1.297, 24.552], [1.903, 4.836, 21.023], [9.432, 3.788, 12.329], [2.792, 10.06, 19.567], [2.795, 3.051, 20.343], [3.007, 10.046, 22.797], [8.256, 10.047, 22.8], [5.776, 8.296, 24.562], [4.181, 7.965, 20.786], [7.57, 5.206, 16.838], [4.104, 9.084, 19.559], [6.371, 6.786, 18.779], [0.105, 7.417, 11.754], [9.24, 5.446, 15.053], [9.933, 2.004, 17.245], [3.902, 5.629, 15.03], [0.816, 6.997, 13.172], [4.467, 1.602, 14.931], [0.757, 0.918, 16.918], [8.511, 6.6, 16.079], [3.306, 6.24, 11.996], [2.852, 6.63, 16.133], [4.688, 4.292, 15.626], [1.378, 8.295, 17.159], [1.333, 3.0, 19.05], [4.485, 4.628, 20.347], [2.938, 5.082, 13.815], [0.221, 10.27, 15.818], [5.094, 6.592, 14.219], [1.35, 8.342, 14.933], [7.291, 9.927, 11.756], [1.928, 6.348, 18.779], [6.768, 4.725, 13.66], [3.793, 0.422, 15.89]]}, "structure_after_r2SCAN": {"cell_angstrom": [10.5, 10.5, 30.0], "elements": "O O O Si O Si Si Si Si O O O Si O O Si O O Si O Si O O Si O Si O Si O Si O O O O O Si O O Si O Si O O O O O O Si O O O O O O O Si O Si Si Si Si O Si O O O O O Si O O O O Hf O Hf Hf O O O O O O O O O Hf Hf O O O Hf O Hf O O O O Hf O Hf O O O Hf O Hf Hf O O O O Hf Hf Hf O Hf Hf O Hf O O O Hf Hf Hf O O O Hf O Hf O O O O O O O O Hf O O O O O V O V O O V O O V V Lu O O O O O O O O Lu O O O V", "tags": "10100111100101111100001100001000111111010101001000010001111010110101010022122122122221112121112222212211211121221221111211112212122111212111122211111111111111111111111111", "positions_angstrom": [[2.416, 5.114, 10.537], [8.64, 5.703, 7.667], [2.251, 9.786, 9.125], [5.654, 4.928, 6.858], [6.681, 10.021, 8.967], [6.214, 1.04, 9.23], [9.556, 4.433, 10.897], [2.91, 7.199, 17.637], [1.46, 4.706, 9.35], [6.353, 4.644, 8.304], [8.553, 8.902, 7.549], [1.056, 2.084, 12.532], [1.719, 0.686, 8.648], [9.183, 1.193, 12.211], [7.259, 7.27, 12.631], [10.044, 2.355, 12.968], [4.977, 1.085, 10.237], [2.158, 10.221, 11.892], [2.967, 1.622, 6.079], [2.766, 3.223, 5.768], [8.082, 9.222, 9.046], [2.188, 3.916, 8.137], [7.883, 7.955, 10.071], [2.069, 1.337, 11.57], [8.873, 7.211, 5.52], [7.969, 4.474, 8.514], [9.904, 9.843, 5.508], [2.728, 4.519, 6.722], [3.224, 9.776, 15.015], [0.227, 0.651, 6.049], [0.451, 7.987, 6.89], [4.494, 1.259, 5.586], [5.33, 5.76, 11.684], [9.119, 10.214, 9.869], [8.174, 4.45, 10.09], [2.549, 8.308, 9.525], [1.588, 1.53, 10.021], [9.475, 8.515, 12.166], [8.563, 2.838, 6.126], [3.483, 1.99, 11.993], [8.208, 5.837, 6.097], [7.459, 1.645, 10.128], [2.876, 1.287, 7.673], [6.081, 1.984, 12.612], [8.455, 3.114, 7.74], [5.592, 3.574, 5.992], [4.935, 2.128, 19.708], [9.53, 8.482, 6.336], [0.432, 0.506, 7.665], [6.58, 5.996, 6.049], [1.726, 0.815, 5.387], [1.299, 7.815, 10.497], [4.114, 5.325, 6.983], [0.811, 6.047, 8.676], [7.326, 1.817, 5.711], [7.891, 8.37, 11.664], [4.718, 10.174, 12.393], [4.907, 1.218, 11.86], [3.455, 9.239, 12.09], [1.43, 6.865, 7.424], [8.31, 0.577, 11.033], [1.761, 5.754, 6.273], [6.284, 5.994, 12.93], [0.186, 3.862, 9.91], [8.563, 4.352, 5.441], [3.129, 8.075, 13.129], [5.712, 1.647, 7.825], [3.731, 8.31, 10.668], [5.797, 2.002, 6.254], [7.516, 2.572, 15.648], [2.737, 7.598, 8.054], [9.898, 2.016, 5.745], [8.775, 2.99, 22.801], [10.248, 9.989, 24.185], [10.046, 4.229, 17.797], [10.25, 2.99, 24.185], [2.411, 8.239, 23.082], [10.078, 0.931, 20.123], [1.044, 4.738, 24.553], [3.524, 6.489, 22.798], [10.165, 8.816, 19.72], [6.245, 6.491, 22.604], [9.103, 1.241, 24.614], [3.852, 4.74, 24.612], [8.773, 6.493, 22.802], [9.834, 6.017, 11.19], [6.565, 2.918, 20.423], [6.178, 2.975, 14.374], [1.044, 8.24, 24.556], [10.013, 2.491, 14.54], [6.244, 9.99, 22.604], [1.253, 10.108, 20.467], [7.693, 8.278, 20.983], [1.236, 6.265, 20.488], [0.998, 2.989, 22.597], [6.292, 1.239, 24.561], [3.526, 2.99, 22.797], [9.104, 8.242, 24.614], [4.998, 2.988, 24.188], [9.497, 6.854, 17.871], [7.662, 1.241, 23.089], [3.851, 1.24, 24.611], [7.483, 4.95, 20.842], [5.437, 9.871, 16.614], [7.663, 4.74, 23.088], [4.359, 7.896, 18.073], [8.283, 9.914, 20.136], [10.381, 2.86, 19.276], [0.995, 9.988, 22.598], [8.318, 9.465, 17.983], [0.996, 6.49, 22.599], [9.105, 4.742, 24.613], [6.637, 8.429, 17.498], [7.66, 8.241, 23.091], [2.413, 4.738, 23.082], [2.359, 1.289, 21.024], [5.918, 6.266, 20.584], [9.203, 3.505, 16.094], [8.118, 3.218, 19.105], [4.995, 9.989, 24.188], [1.897, 8.191, 20.944], [7.482, 1.168, 20.922], [10.19, 5.006, 20.128], [10.248, 8.737, 17.667], [2.412, 1.24, 23.082], [10.249, 6.49, 24.185], [7.442, 7.504, 15.925], [6.293, 4.739, 24.558], [10.107, 7.811, 15.727], [4.996, 6.488, 24.188], [6.248, 2.989, 22.604], [8.524, 5.261, 18.912], [1.029, 10.39, 18.304], [6.128, 9.652, 19.256], [3.851, 8.24, 24.61], [2.856, 1.208, 16.778], [1.044, 1.24, 24.553], [2.385, 4.786, 21.018], [9.489, 3.726, 12.305], [3.232, 10.0, 19.528], [3.267, 2.994, 20.336], [3.523, 9.99, 22.798], [8.772, 9.991, 22.801], [6.292, 8.24, 24.563], [4.643, 7.915, 20.784], [7.952, 5.111, 16.899], [4.547, 9.021, 19.545], [6.81, 6.748, 18.787], [0.18, 7.36, 11.766], [9.531, 5.314, 15.044], [10.35, 1.94, 17.237], [4.11, 5.521, 15.002], [0.937, 6.953, 13.159], [4.809, 1.488, 14.909], [1.146, 0.826, 16.913], [8.886, 6.493, 16.089], [3.364, 6.173, 11.986], [3.161, 6.541, 16.133], [4.93, 4.184, 15.555], [1.785, 8.253, 17.175], [1.816, 2.931, 19.022], [4.966, 4.577, 20.372], [3.086, 5.016, 13.807], [0.589, 10.191, 15.8], [5.26, 6.516, 14.182], [1.661, 8.276, 14.948], [7.382, 9.909, 11.76], [2.327, 6.277, 18.773], [6.925, 4.663, 13.543], [4.174, 0.307, 15.893]]}, "run_times": ["melt and quench of 2 cells with the learned potential PET-MAD, 64 runs (170 atoms): 2,165 to 5,495 s each on 4 vCPUs (AMD EPYC, Intel Xeon).", "r²SCAN relaxation, 128 runs (170 atoms): 115 to 897 s each on 16 vCPUs (AMD EPYC, Intel Xeon).", "HSE06 single point, 4 runs (170 atoms): 672 to 1,406 s each on 16 vCPUs (AMD EPYC, Intel Xeon)."]}